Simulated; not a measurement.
{"formula": "WFe4Zn", "space_group": "F-43m", "property": "optical response and colour of a metal", "method": {"name": "r²SCAN", "program": "dft", "known_error": "In our tests on 21 metals, its reflectance near 633 nm missed the measured one by 4 percentage points in the median, but by 19 to 28 in copper, TiN and AuAl₂, and in an earlier test by 38 in VN."}, "notes": ["The spectrum is that of independent particles, without local fields or spin–orbit coupling. The free electrons' damping isn't calculated, but taken as 0.1 eV. The transitions between bands are smeared by 0.1 eV, and their lifetimes, which would smooth peaks and dips, are left out.", "A reflectance is a flat surface's at normal incidence, and the colour is that of its mirror reflection in daylight. They and ε are means over polarisations. The film is free-standing and has that mean ε, and the sunlight is AM1.5G. The sphere is far smaller than the wavelength, and a value for a range is a mean over photon energy. The dip is the lowest clear local minimum from 390 to 750 nm, and its place is only rough.", "These are the figures of the magnetic order that is given, and can change much with that order. The plasma energy and colour can be far off if the moments are false.", "The lowest plasmon is taken as the first energy at which ε₁ rises through zero with an ε₂ under 2, or under 5 if that zero is sharp. The strongest peak of energy loss can lie far higher.", "The remaining notes are on the crystal's structure and ground state.", "r²SCAN puts the magnetic metals Cr, Fe and Co too low in energy beside many of their compounds, so one that has been made can seem unstable, most of all where that element is among its competing phases.", "The magnetic orders were compared without spin–orbit coupling, which is strong on W, and can change which is lowest.", "r²SCAN can give a metal moments that are too large, or that the real one lacks, and can choose the wrong order."], "values": {"unscreened_plasma_energy_of_free_electrons_eV": 3.15, "lowest_plasmon_eV": 7.34, "interband_onset_eV": null, "reflectance_percent": {"450 nm": 58, "550 nm": 57, "633 nm": 53, "650 nm": 53}, "permittivity_at_633_nm": {"ε1": 4.8, "ε2": 23}, "dip_in_reflectance": {"wavelength_nm": 630, "reflectance_percent": 53}, "interband_ε2": {"0.5 eV": 64, "0.75 eV": 60, "1 eV": 55, "1.25 eV": 39, "1.5 eV": 38, "2 eV": 24, "3 eV": 21, "5 eV": 12}, "colour_CIELAB": {"L*": 80, "a*": -1, "b*": -2, "C*": 2}, "sunlight_absorbed_by_an_opaque_piece_percent": 39, "daylight_through_a_10_nm_film_percent": 17, "absorption_of_a_small_sphere_in_water_um2_per_um3": {"400 to 700 nm": 11, "700 to 1350 nm": 3.8}, "mean_interband_ε2_from_800_to_2500_nm": 50}, "structure": {"cell": {"a": 6.692}, "sites": [["W", "4a", 0, 0, 0], ["Fe", "16e", 0.6246, 0.6246, 0.6246], ["Zn", "4c", 0.25, 0.25, 0.25]], "relaxed_in": "r²SCAN", "starting_structure": "a calculated one from the Alexandria database"}, "ground_state": {"method": "r²SCAN", "program": "dft", "energy_above_hull_meV_per_atom": 194, "magnetic_order": "ferrimagnetic"}, "notes_on_the_results": {"notes": ["The mean ε₁ first rises through zero at 0.50 eV, but with an ε₂ of 72 that is too damped to count as a plasmon. The lowest zero that is sharp, or has little loss, is the plasmon at 7.34 eV.", "Up to 8 eV, the mean ε₂ of the transitions between bands has a local peak of 6.1 at 7.7 eV. It is already over 1 at 0.3 eV, the lowest energy that is looked at, so no onset is given. A clear window, in which it stays under 1 just above the plasmon, is looked for only where the plasmon lies under 5 eV.", "The absorption of a small sphere of it in water has no strong, clear peak between 0.5 and 5 eV, but rises to 43 μm² per μm³ by 5 eV. The sphere's plasmon needs ε₁ near −3.5 and a small ε₂."]}, "run_times": {"this_property": ["r²SCAN single point with independent-particle optics (6 atoms, 11×11×11 k-mesh, 101 bands, k·p interpolation between the k-points, spin-polarised): 1.7 min on 4 vCPUs (Intel Xeon)."]}}